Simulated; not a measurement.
{"formula": "AgSb2Te3", "space_group": "Immm", "property": "orbital make-up of the electronic states", "method": {"name": "r²SCAN+rVV10, with Löwdin's projections of the states", "program": "our DFT code", "known_error": "In our tests on 61 crystals, our DFT code and VASP agreed within 0.05 eV on a centre and 1 point on a share nine times in ten, but another choice of orbitals often changes a share by 10 to 60% of itself, and typically moves a centre by 0.1 eV, or by 0.3 for an early metal's d and 0.7 for a metal's p."}, "notes": ["Our DFT code projects the states on free atoms' orbitals, made orthogonal by Löwdin's method, and our own script averages over energy, so counts and shares are approximate.", "A shell's centre is the mean energy of the middle 80% of its filled states, over all its element's atoms, and its marks are the means around their 10% and 90% points. Its count includes its share of the bonds, so a formally empty shell has one too.", "Energies are from the Fermi level, and states are counted down to −12 eV, or −17 for Sb 5s, Sb 5p, Te 5s and Te 5p. A shell may have gaps between its marks, so its centre is a mean and needn't be a level. Weight in a distant band can pull a mark far out, and the centre too.", "Densities of states are of both spins, and are converged to about 5%, except beside narrow peaks and in dips. Those at the Fermi level are averaged over about 0.1 eV, so beside a steep edge they take in its tail.", "The rest of the states lies in shells that aren't named, such as most elements' outer s, or in no orbital, as between the atoms. Most metals' empty p shells aren't projected on, so their neighbours' counts and shares take in part of that weight.", "These states are calculated without spin–orbit coupling, which would split Sb 5p and Te 5p."], "structure": {"cell": {"a": 4.357, "b": 6.196, "c": 12.819}, "sites": [["Ag", "2a", 0, 0, 0], ["Sb", "4i", 0, 0, 0.3308], ["Te", "2d", 0.5, 0, 0.5], ["Te", "4j", 0.5, 0, 0.1617]], "relaxed_in": "r²SCAN+rVV10", "starting_structure": "a calculated one from the Alexandria database"}, "values": {"filled_shells": {"Ag 4d": {"electrons_per_atom": 9.9, "centre_eV": -4.61, "lower_mark_eV": -5.3, "upper_mark_eV": -3.5}, "Sb 5s": {"electrons_per_atom": 1.9, "centre_eV": -9.37, "lower_mark_eV": -12.9, "upper_mark_eV": -3.0}, "Sb 5p": {"electrons_per_atom": 2.9, "centre_eV": -3.92, "lower_mark_eV": null, "upper_mark_eV": -0.8}, "Te 5s": {"electrons_per_atom": 1.9, "centre_eV": -11.88, "lower_mark_eV": -13.2, "upper_mark_eV": -7.0}, "Te 5p": {"electrons_per_atom": 4.3, "centre_eV": -3.53, "lower_mark_eV": -6.7, "upper_mark_eV": -1.3}}, "states_at_the_fermi_level_per_eV_per_atom": 0.41, "mean_states_per_eV_per_atom_in_ranges_from_the_fermi_level": {"−1.5 to 0 eV": 0.35, "−0.3 to 0 eV": 0.29, "0 to 0.3 eV": 0.52, "0 to 1.5 eV": 0.51}, "shares_at_the_fermi_level_percent": {"Sb 5p": 56, "Te 5p": 25, "Te 5s": 5, "Sb 5s": 2, "Ag 4d": 1, "the rest": 11}, "states_at_the_fermi_level_per_eV_per_atom_of_its_element": {"Ag 4d": 0.026, "Sb 5s": 0.026, "Sb 5p": 0.69, "Te 5s": 0.041, "Te 5p": 0.21}}, "ground_state": {"method": "r²SCAN+rVV10", "program": "our DFT code", "energy_above_hull_meV_per_atom": 61, "magnetic_order": "none"}, "notes_on_the_results": {"notes": ["Part of Sb 5p lies far down, among the s bands, which pull its lower mark down to −9.3 eV, so that isn't given as a value.", "Within 1.5 eV of the Fermi level the density of states, per eV and atom and averaged over about 0.1 eV, is highest (0.63) at +0.70 eV. It stays above half of that from −0.13 to +1.33 eV. Within 1.5 eV of the Fermi level it is lowest (0.15) at −0.65 eV."]}, "run_times": {"this_property": ["Our DFT code, r²SCAN+rVV10 single point with density of states (6 atoms, 9×9×9 k-mesh, 16×16×16 k-mesh for the density of states): 31 s on 16 vCPUs (AMD EPYC)."]}}